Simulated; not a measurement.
{"formula": "CuSbOSe", "space_group": "Aem2", "property": "surface energy and band edges", "of": {"face": "(1 1 1)", "terminations": ["Sb, with CuO at 0.13 Å beneath it as cut", "Sb, with CuO at 0.85 Å beneath it as cut"]}, "method": {"name": "r²SCAN on a slab", "program": "dft"}, "notes": ["The slab's two sides differ, so its energy and stress are their means, and any pair of numbers is in the order of the terminations.", "The slab is bare and stoichiometric. A learned potential (PET-OMat) chose its cut.", "The values leave out spin–orbit coupling.", "The remaining notes are on the crystal's structure and ground state.", "r²SCAN puts Cu's and Ag's filled d levels too high, so such a compound's gap is typically 0.6 to 1.1 eV too narrow, and can close."], "caution": "Some of these results are doubtful; see the notes after them.", "structure": {"cell": {"a": 8.858, "b": 5.559, "c": 5.834}, "sites": [["Cu", "4a", 0, 0, 0], ["Sb", "4c", 0.3662, 0.25, 0.1527], ["O", "4b", 0.5, 0, 0.5019], ["Se", "4c", 0.1693, 0.25, 0.7833]], "relaxed_in": "r²SCAN", "starting_structure": "a calculated one from the Open Quantum Materials Database", "slab": {"atoms": 40, "thickness_A": 18.3, "surface_cell": {"a": 4.03, "b": 9.73, "gamma": 88.9}}}, "values": {"mean_surface_energy_J_per_m2": null, "ionisation_energy_eV": null, "electron_affinity_eV": null}, "ground_state": {"method": "r²SCAN", "program": "dft", "energy_above_hull_meV_per_atom": 73, "magnetic_order": "none"}, "notes_on_the_results": {"notes": ["As cut, the slab has an electric field inside, from a polar cut or from charge that passes between its sides, and it wasn't relaxed. Another termination of this face needn't have one. Such a field tilts a slab's levels, and makes its energy depend on its thickness. So its figures are unreliable, and none is given as a value.", "The cut breaks 5.1 Cu–Se (2.40 to 2.63 Å), 2.6 Sb–O (2.03 Å) and 2.6 Sb–Se (2.77 Å) bonds per nm², besides 5.1 Cu–Cu (2.78 to 2.92 Å), 5.1 Sb–Se (3.37 Å) and 2.6 Sb–O (2.74 Å) contacts, for the two new faces together."], "on_the_method": {"known_error": "None applies, since it gives no value."}}, "run_times": {"this_property": ["The learned potential PET-OMat, first guess at the structure, which DFT may not use (8 atoms): 11 s on 4 vCPUs (AMD EPYC).", "The learned potential PET-OMat, screening and relaxations of candidate slabs, 6 runs (at most 128 atoms): from 76 s (1 face) to 6.5 min (12 faces) on 16 vCPUs, summing to 17 min.", "r²SCAN single point, 26 runs: from 18 s (16 atoms, 144 k-points) to 8.9 min (80 atoms, 42 k-points, cell with vacuum) on 16 vCPUs, summing to 53 min.", "r²SCAN single point, 8 runs: from 20 s (8 atoms, 225 k-points) to 68 s (16 atoms, 120 k-points) on 4 vCPUs (Intel Xeon), summing to 4.5 min.", "r²SCAN relaxation in a fixed cell, 2 runs (12 k-points, cell with vacuum): 47 s (40 atoms, 9 steps) and 1.9 min (64 atoms, 7 steps) on 16 vCPUs.", "r²SCAN single point with band energies (64 atoms, 15 k-points, bands at 18 k-points, cell with vacuum): 2.2 min on 16 vCPUs (AMD EPYC).", "r²SCAN single point with band energies, 2 runs (8 atoms, bands at 1 k-point): 11 s (128 k-points) and 12 s (147 k-points) on 4 vCPUs (Intel Xeon).", "HSE06 single point with band energies (8 atoms, 147 k-points, bands at 4 k-points): 53 s on 16 vCPUs (AMD EPYC).", "HSE06 single point (40 atoms, 6 k-points, cell with vacuum): 94 s on 16 vCPUs (AMD EPYC).", "Together these used 21 vCPU-hours.", "These runs were for 9 cuts of its faces together."]}}